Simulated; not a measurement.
{"formula": "NdFeSi", "space_group": "P4/nmm", "property": "plasma frequency and Fermi velocity", "method": {"name": "r²SCAN", "program": "Our DFT code and BoltzTraP2 26.3.1", "known_error": "In our tests on 28 metals, its plasma frequencies missed the measured ones by 13% in the median and were mostly too high, most of all in the magnets Fe and FeSn, at 1.7 and 2.6 times the measured."}, "notes": ["BoltzTraP2 interpolated the bands from 1015 irreducible k-points. The sums over the Fermi surface are at 300 K, without spin–orbit coupling. The plasma frequency is Drude's, unscreened. All electrons are taken to have one mean free path λ, which isn't calculated. Correlations that make electrons heavier are left out.", "These are the figures of the magnetic order that is given, and can change much with that order.", "The remaining notes are on the crystal's structure and ground state.", "Nd is calculated as trivalent, with its 4f electrons held in the core, so their moment and levels are left out. Its PAW file is pslibrary's, regenerated with an added f projector that was set by agreement with VASP.", "r²SCAN puts the magnetic metals Cr, Fe and Co too low in energy beside many of their compounds, so one that has been made can seem unstable, most of all where that element is among its competing phases.", "r²SCAN can give a metal moments that are too large, or that the real one lacks, and can choose the wrong order."], "caution": "The crystal's structure or ground state is in some doubt; see the notes after the results.", "structure": {"origin_choice": 2, "cell": {"a": 4.155, "c": 6.837}, "sites": [["Nd", "2c", 0.25, 0.25, 0.3228], ["Fe", "2a", 0.75, 0.25, 0], ["Si", "2c", 0.25, 0.25, 0.8178]], "relaxed_in": "r²SCAN", "starting_structure": "a calculated one from the Materials Project"}, "values": {"plasma_frequency_eV": 1.94, "rms_fermi_velocity_1e5_m_per_s": 2.07, "resistivity_times_mean_free_path_1e-16_ohm_m2": 31.0, "lowest_plasma_frequency_eV": 1.78, "highest_plasma_frequency_eV": 2.21, "resistivity_times_mean_free_path_along_best_axis_1e-16_ohm_m2": 25.0, "resistivity_times_mean_free_path_along_worst_axis_1e-16_ohm_m2": 35.2}, "ground_state": {"method": "r²SCAN", "program": "our DFT code", "energy_above_hull_meV_per_atom": 67, "magnetic_order_without_4f_moments": "antiferromagnetic"}, "notes_on_the_results": {"notes": ["The plasma frequency is 1.78 eV in the ab plane and 2.21 along c, with a root mean square of 1.94. On their own k-mesh, these sums have 0.66 states per eV and atom at the Fermi level.", "The resistivity times λ is 35.2 × 10⁻¹⁶ Ω m² in the ab plane and 25.0 along c, with a harmonic mean of 31.0.", "The remaining notes are on the crystal's structure and ground state.", "Learned potentials relaxed some other structures of this formula and put them higher, and DFT didn't calculate them, so one may still be lower.", "In its magnetic order, a distortion strains the crystal by up to 0.7%, which is averaged out in the structure that is given."]}, "run_times": {"this_property": ["Our DFT code, r²SCAN single point with band energies, 8 runs (12 atoms, 360 k-points, spin-polarised): from 29 s (bands at 63 k-points) to 58 s (bands at 320 k-points) on 16 vCPUs (AMD EPYC), summing to 5.4 min.", "BoltzTraP2, band interpolation and Boltzmann transport, 4 runs (12 atoms, 16 bands): from 3 s (63 irreducible k-points) to 8 s (1,015 irreducible k-points) on 4 vCPUs (AMD EPYC), summing to 18 s.", "Together these used 88 vCPU-minutes."]}}